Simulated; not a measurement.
{"formula": "Ba2Sr3Ca2", "space_group": "C2/m", "property": "Bader charges", "method": {"name": "r²SCAN, with Bader's analysis of the density", "program": "our DFT code", "known_error": "In our tests on over 100 crystals, our DFT code's and VASP's mean charges of an element differed by 0.01 e in the median, and by about 0.3 e at most, in perchlorates, where our DFT code's match a calculation with all the electrons."}, "notes": ["Sites are numbered by element in the order of the structure's list, and are given only where an element's atoms differ by 0.05 e or more.", "A Bader charge is not an oxidation state: in a salt it's usually smaller, and in an alloy it also counts how the atoms share the space.", "Our own script averages the atoms' charges, and gives any maximum of the density on a bond between two like atoms of a non-metal or metalloid to those atoms."], "caution": "Some of these results are doubtful; see the notes after them.", "values": {"mean_charges_e": null}, "structure": {"cell": {"a": 15.291, "b": 4.703, "c": 10.858, "beta": 98.84}, "sites": [["Ba", "4i", 0.1317, 0, 0.4377], ["Sr", "2a", 0, 0, 0], ["Sr", "4i", 0.2832, 0, 0.8557], ["Ca", "4i", 0.4261, 0, 0.2646]], "relaxed_in": "r²SCAN", "starting_structure": "a calculated one from the Alexandria database"}, "ground_state": {"method": "r²SCAN", "program": "our DFT code", "energy_above_hull_meV_per_atom": 14, "magnetic_order": "none", "kind_of_order_is_decided_in_this_method": false}, "notes_on_the_results": {"notes": ["A run for this analysis departs from the ground state's: the energy differs by over 25 meV per atom and a moment differs by 0.16 μB. So one of the two isn't converged, or they are in different states. For that reason its figures, which follow, don't count as the crystal's values.", "Bader charges, in e, as each element's mean: Ba +0.52, Sr +0.47 and Ca −1.22.", "Where an element's atoms differ, their charges by site are: Sr1 +0.61 and Sr2 +0.40.", "The atoms' regions have mean volumes, in Å³, of: Ba 49.4, Sr 44.8 and Ca 76.3.", "The remaining notes are on the crystal's structure and ground state.", "The crystal's relaxation moved far from the starting structure.", "No moments are counted, by the atomic spheres and the net moment, but the run that gives the ground state's energy is spin-polarised, which the real crystal may not be. Its spin density's absolute value adds up to 0.52 μB per atom. Other results here may be for a state without spin. A rougher run with a net moment of 1 μB held in the primitive cell lay 8.7 meV per atom lower, so a state with moments probably lies lower."]}, "run_times": {"this_property": ["Our DFT code, r²SCAN single point with Bader charges (7 atoms, 240 k-points, spin-polarised): 3.1 min on 16 vCPUs (AMD EPYC)."]}}